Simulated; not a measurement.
{"formula": "TlPbSnBr6", "space_group": "P-31c", "property": "orbital make-up of the electronic states", "method": {"name": "r²SCAN+rVV10, with Löwdin's projections of the states", "program": "our DFT code", "known_error": "In our tests on 61 crystals, our DFT code and VASP agreed within 0.05 eV on a centre and 1 point on a share nine times in ten, but another choice of orbitals often changes a share by 10 to 60% of itself, and typically moves a centre by 0.1 eV, or by 0.3 for an early metal's d and 0.7 for a metal's p."}, "notes": ["Our DFT code projects the states on free atoms' orbitals, made orthogonal by Löwdin's method, and our own script averages over energy, so counts and shares are approximate.", "A shell's centre is the mean energy of the middle 80% of its filled states, over all its element's atoms, and its marks are the means around their 10% and 90% points. Its count includes its share of the bonds, so a formally empty shell has one too.", "Energies are from the valence-band top, and states are counted down to −17 eV. A shell may have gaps between its marks, so its centre is a mean and needn't be a level. Weight in a distant band can pull a mark far out, and the centre too.", "The shares of the highest filled and the lowest empty state are means over any states that are degenerate with them. Those within 0.3 eV can differ, since a flatter band nearby can outweigh that state.", "The rest of the states lies in shells that aren't named, such as most elements' outer s, or in no orbital, as between the atoms.", "These states are calculated without spin–orbit coupling, which would split Br 4p, Pb 6p, Sn 5p and Tl 6p.", "The remaining notes are on the crystal's structure and ground state.", "Without spin–orbit coupling, the gap in r²SCAN+rVV10 of a compound of Pb, Bi or Po can be far wider than the real one, as it is in PbTe and Bi₂Te₃.", "r²SCAN+rVV10 can choose the wrong magnetic order, or give one to a crystal that really has none."], "caution": "The crystal's structure or ground state is in some doubt; see the notes after the results.", "values": {"filled_shells": {"Tl 6s": {"electrons_per_atom": 1.9, "centre_eV": -4.35, "lower_mark_eV": -5.7, "upper_mark_eV": -1.4}, "Tl 6p": {"electrons_per_atom": 0.8, "centre_eV": null, "lower_mark_eV": null, "upper_mark_eV": -2.0}, "Pb 6s": {"electrons_per_atom": 2.0, "centre_eV": -7.46, "lower_mark_eV": -8.6, "upper_mark_eV": -1.5}, "Pb 6p": {"electrons_per_atom": 1.3, "centre_eV": null, "lower_mark_eV": null, "upper_mark_eV": -2.8}, "Sn 5s": {"electrons_per_atom": 1.6, "centre_eV": -6.33, "lower_mark_eV": -10.6, "upper_mark_eV": -0.1}, "Sn 5p": {"electrons_per_atom": 1.7, "centre_eV": null, "lower_mark_eV": null, "upper_mark_eV": -3.4}, "Br 4p": {"electrons_per_atom": 5.3, "centre_eV": -2.77, "lower_mark_eV": -4.7, "upper_mark_eV": -1.7}}, "shares_within_0.3_eV_of_the_valence_band_top_percent": {"Br 4p": 60, "Sn 5s": 32, "Tl 6p": 3, "Tl 6s": 2, "the rest": 3}, "shares_within_0.3_eV_of_the_conduction_band_bottom_percent": {"Br 4p": 58, "Sn 5s": 34, "Tl 6p": 3, "Tl 6s": 2, "the rest": 3}, "shares_of_the_highest_filled_state_percent": {"Br 4p": 59, "Sn 5s": 30, "Tl 6s": 5, "Tl 6p": 3, "the rest": 2}, "shares_of_the_lowest_empty_state_percent": {"Br 4p": 58, "Sn 5s": 34, "Tl 6p": 4, "the rest": 3}}, "structure": {"cell": {"a": 7.476, "c": 13.599}, "sites": [["Tl", "2b", 0, 0, 0], ["Pb", "2c", "1/3", "2/3", 0.25], ["Sn", "2d", "2/3", "1/3", 0.25], ["Br", "12i", 0.025, 0.3759, 0.6283]], "relaxed_in": "r²SCAN+rVV10", "starting_structure": "a calculated one from the Alexandria database"}, "ground_state": {"method": "r²SCAN+rVV10", "program": "our DFT code", "energy_above_hull_meV_per_atom": 100, "magnetic_order": "antiferromagnetic"}, "notes_on_the_results": {"notes": ["Part of Tl 6p lies far down, among the s bands, which pull its lower mark down to −15.2 eV, and can pull its centre too, which comes out at −5.33 eV, so neither is given as a value.", "Part of Pb 6p lies far down, among the s bands, which pull its lower mark down to −14.9 eV, and can pull its centre too, which comes out at −4.68 eV, so neither is given as a value.", "Part of Sn 5p lies far down, among the s bands, which pull its lower mark down to −15.2 eV, and can pull its centre too, which comes out at −5.91 eV, so neither is given as a value.", "The remaining notes are on the crystal's structure and ground state.", "The ground state's band edges weren't searched for again with spin–orbit coupling, so its gap with that may be too wide."]}, "run_times": {"this_property": ["Our DFT code, r²SCAN+rVV10 single point with density of states (36 atoms, 36 k-points, 160-point k-mesh for the density of states, spin-polarised): 4.8 min on 16 vCPUs (Intel Xeon)."]}}